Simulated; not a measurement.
{"formula": "ZnO", "space_group": "P6_3mc", "property": "effective masses", "method": {"name": "r²SCAN without spin–orbit coupling or phonons, as the bare bands' conductivity masses, averaged over each edge's carriers at 300 K", "program": "The DFT code and BoltzTraP2 26.3.1"}, "notes": ["A carrier's mass is the harmonic mean over directions.", "The distance to the next band is the least at one k-point, among the states within 0.1 eV of the edge.", "The remaining notes are on the crystal's structure and ground state.", "A crystal with this formula and space group has been made, but this one began from another, predicted structure, and needn't have the same arrangement of atoms.", "The gap of an oxide of Zn, Cd, In or tetravalent Sn in r²SCAN is often half the real one."], "caution": "Some of these results are doubtful; see the notes after them.", "structure": {"cell": {"a": 3.226, "c": 10.473}, "sites": [["Zn", "2a", 0, 0, 0], ["Zn", "2b", "1/3", "2/3", 0.2502], ["O", "2a", 0, 0, 0.1887], ["O", "2b", "1/3", "2/3", 0.4385]], "relaxed_in": "r²SCAN", "starting_structure": "a calculated one from the Open Quantum Materials Database"}, "values": {"electron_mass_mₑ": 0.2, "electron_masses_by_direction_mₑ": {"in the ab plane": 0.2, "along c": 0.2}, "electron_density_of_states_mass_mₑ": 0.19, "effective_density_of_conduction_states_at_300_K_per_cm3": 2.1e+18, "conduction_bottom_at": "Γ", "distance_to_the_next_conduction_band_eV": 2.22, "hole_mass_mₑ": 2.0, "hole_masses_by_direction_mₑ": {"in the ab plane": 1.8, "along c": 2.5}, "hole_density_of_states_mass_mₑ": 3.1, "effective_density_of_valence_states_at_300_K_per_cm3": 1.4e+20, "valence_top_at": "Γ", "distance_to_the_next_valence_band_eV": 0.0}, "measured": ["Measured on ZnO (wurtzite, P63mc): electron mass 0.28 m_e (isotropic).", "Measured on ZnO (wurtzite, P63mc): electron mass 0.247 m_e (in the basal plane, bare band mass at conduction band minimum, method of four coefficients).", "Measured on ZnO (wurtzite, P63mc): electron mass 0.28 m_e (along c, 300 K).", "Measured on ZnO (hexagonal, P63mc): electron mass 0.27 m_e (300 K).", "Measured on ZnO (wurtzite, P63mc): electron mass 0.27 m_e.", "Measured on ZnO (wurtzite, P63mc): hole mass 0.59 m_e (single value).", "Measured on ZnO (wurtzite, P63mc): hole mass 0.59 m_e (in the basal plane, B valence band).", "Measured on ZnO (wurtzite, P63mc): hole mass 0.59 m_e (along c, 300 K).", "Measured on ZnO (wurtzite, P63mc): hole mass 0.59 m_e (in the basal plane, A valence band)."], "ground_state": {"method": "r²SCAN", "program": "dft", "energy_above_hull_meV_per_atom": 0, "magnetic_order": "none"}, "notes_on_the_results": {"notes": ["Two bands meet at the valence top.", "The gap of these bands, 1.18 eV, is well under HSE06's with spin–orbit coupling, 2.45, so a light band's mass is probably too light."], "on_the_method": {"known_error": "These bands' gap is far from HSE06's, which our tests don't cover, and a light band's mass can then be off by a factor of two or more."}}, "run_times": {"this_property": ["r²SCAN single point with band energies, 4 runs (8 atoms, 147 k-points): from 8 s (bands at 63 k-points) to 11 s (bands at 90 k-points) on 4 vCPUs (AMD EPYC), summing to 36 s.", "r²SCAN single point with band energies, 2 runs (8 atoms, 147 k-points, bands at 320 k-points): 5 to 6 s each on 16 vCPUs (AMD EPYC).", "BoltzTraP2, band interpolation and Boltzmann transport (8 atoms, 8 bands, 273 irreducible k-points): 31 s on 4 vCPUs (AMD EPYC).", "Together these used 7.4 vCPU-minutes."]}}